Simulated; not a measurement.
{"formula": "BaNiO3", "space_group": "P6_3/mmc", "property": "self-trapping of a carrier as a small polaron", "of": {"carrier": "hole"}, "method": {"name": "r²SCAN supercell at one k-point, searched from several distortions in PBEsol, with the carrier's self-interaction avoided by taking its energy from an orbital of the distorted, neutral cell and its forces from a run with a twentieth of it, and corrected for the cell's size", "program": "VASP 6.6.1, with our DFT code for the permittivities, and pydefect 0.10.1 for the correction", "known_error": "In 34 cases in oxides and halides, of which only three were free holes, it agreed with measurement on whether a carrier traps itself."}, "notes": ["The supercell has 60 atoms, and its images lie 9.6 Å apart. In that cell, at one mean-value k-point, away from Γ, VASP relaxed five starting distortions with PBEsol, and then with r²SCAN the two lowest that stayed localised. In r²SCAN, at that k-point, the undistorted cell's highest filled orbital is 50% on O and 45% on Ni, counting only what lies within spheres about the atoms. The hole's level is the energy of the highest filled orbital of the distorted, neutral cell.", "The remaining notes are on the crystal's structure and ground state.", "The gap in r²SCAN is typically 20 to 30% too narrow, by our tests."], "caution": "Some of these results are doubtful; see the notes after them.", "values": {"trapping_energy_eV": null}, "structure": {"cell": {"a": 5.65, "c": 4.779}, "sites": [["Ba", "2c", "1/3", "2/3", 0.25], ["Ni", "2a", 0, 0, 0], ["O", "6h", 0.8533, 0.7066, 0.25]], "relaxed_in": "r²SCAN", "starting_structure": "a calculated one from the Materials Project"}, "ground_state": {"method": "r²SCAN", "program": "our DFT code", "energy_above_hull_meV_per_atom": 0, "magnetic_order": "none"}, "notes_on_the_results": {"notes": ["The numbers below aren't settled, and the hole may not be trapped at all, since it is spread over many atoms, and bound only by the correction for the cell's size.", "The hole traps itself, and gains 0.27 eV over a free one at the valence-band top. Its level lies 0.84 eV above that edge, and the distortion costs 0.57 eV of that. In this small cell the hole is on the verge of spreading out, so these numbers are for the lowest-energy structure in which it stayed localised. The true polaron may be a little wider, with a slightly different energy, and its level's depth is less certain than usual.", "16% of its orbital is on one Ni, with 30% in all on three O and 28% in all on three more Ni, up to 4.8 Å away. The first Ni's 6 bonds to O, of 1.87 Å, shorten by between 0.00 and 0.05 Å.", "These energies already include pydefect's correction for the cell's small size, mostly for the ions' polarisation beyond it. It lowers the hole's energy by 0.36 eV and deepens its level by 0.68 eV, but those parts depend on the supercell, and only the totals belong to the crystal. The correction uses a high-frequency permittivity of 4.4 to 7.8 by axis, and a static permittivity of 12 to 103 by axis.", "Other starting structures left the hole on and around one Ni (one with 6 O neighbours) but with another distortion, 0.24 eV higher. The ions of Ni are kept low-spin, and the method hasn't been tested on them.", "Hopping barrier: not settled, since at a hop's midpoint the carrier spreads too far for this cell to show whether it is still bound.", "The remaining notes are on the crystal's structure and ground state.", "The crystal's relaxation began in space group P6_3mc with 10 atoms in the primitive cell, and ended within 0.03 Å of the higher symmetry of space group P6_3/mmc."]}, "run_times": {"this_property": ["Our DFT code, r²SCAN single point (10 atoms, 80 k-points): 7 s on 4 vCPUs (AMD EPYC).", "Our DFT code, r²SCAN DFPT Γ-point phonons, permittivity and Born charges with their ground state (10 atoms, 150 k-points, further k-points of its own for the field's response): 18 s on 16 vCPUs (AMD EPYC).", "Our DFT code, r²SCAN DFPT Γ-point phonons with their ground state (10 atoms, 576 k-points): 32 s on 16 vCPUs (AMD EPYC).", "pydefect, finite-size charge corrections, 7 runs: 3 to 6 s each on 4 vCPUs (AMD EPYC), summing to 25 s."]}}